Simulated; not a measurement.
{"property": "binding of a point defect to a dislocation", "host": "InP", "host_structure": "zinc-blende", "dislocation": "perfect 60° dislocation", "burgers_vector": "1/2⟨110⟩, 4.18 Å long", "line": "⟨110⟩", "glide_plane": "{111}", "core": "P core", "form": "glide set, with a 5/7 ring and a single period (rings as seen along the line)", "defect": "Bi in place of P", "series": ["Substitutes for P, and its vacancy, at the perfect 60° dislocation (P core) in InP, by defect", "Bi in place of P at the dislocations of InP, by dislocation"], "definition": "The defect's energy in the perfect crystal less that at its best place found at the core, each over the same cell without it, so that a positive value means attraction. The defect is defined by the atoms added and removed, and may take any shape. The main value has the Fermi level 63% of the way up each method's own gap, which is about as near to the middle as the clean cores stay neutral in HSE06, and on each side the charge that HSE06 makes stable there, among those found. The cores' own bands keep their filling.", "cell": "A periodic cell of 576 atoms, 16.7 Å long along the line, has two straight dislocations of opposite sign. Each lies 20 Å from the nearest other, and the cell was strained to cancel its mean stress, except along the line. They were begun undissociated, and the cell is too small for widely split partials. The two cores are chemically unlike, and can carry opposite charges, which shifts each one's electrostatic potential. One dislocation takes the defect.", "method": "Plane-wave PAW DFT in our DFT code, at 0 K, with no vibrations or spin–orbit coupling. Every run has a cutoff of 330 eV (the middle of its fade, and below the program's default for many elements) and Gaussian smearing of 0.01 eV. r²SCAN relaxed the structures, at its own lattice. The values in HSE06 and a dielectric-dependent r²SCAN hybrid (10.3% exact exchange, which is 1/ε∞ in r²SCAN) are single points on those. Each supercell's energy follows our DFT code's search for lower electronic states, magnetic ones included. The reference is a perfect supercell of 576 atoms with the same length along the line. Forces are under 0.02 eV/Å, at the k-point (¼, ¼, ¼). Charged cells have Kumagai and Oba's correction, with r²SCAN's static permittivity (a mean of 12.7), and the two cells are aligned by the potential at the atoms farthest from the cores. A charge counts only where our own test finds its carriers bound to the defect, and not spread through the cell or along a core. A carrier that only a hybrid's own relaxation would trap is missed.", "search": "At the core the learned potential PET-MAD made 57 relaxations, from unlike sites and from random leaps. At each charge of the main search another learned potential relaxed 37 starts. DFT relaxed 20 structures: the lowest of those and some sites picked for their strain or bonding, and at other charges its own lowest and some with a bond opened. The perfect crystal was searched likewise, with 3 in DFT.", "known_errors": "This kind of calculation missed its small check against measurements. In Si, r²SCAN binds neutral O 44% and neutral B 90% more strongly than measured, and neutral Au 53% more weakly, though measurements average over sites. A weaker check of sites, mostly against images of nitride alloys, passed with 9 of 10: in eight cases in GaN, AlN and diamond (four from one experiment) r²SCAN puts the solute on the observed side of the core, as its size alone would, and in GaN it picks the dislocation that gathers more Al, but not the one that gathers more Mg. Binding energies in other hosts, and the charge levels, are unchecked. In 15 repeats, a cell with 1.8 times the atoms changed r²SCAN's binding by 0.025 eV (3%) on average, and by up to 0.08 eV (20%) for a charged dopant in GaAs. In 5, a longer line changed it by 0.016 eV (1%) on average. In 29 random cases, two searches from different seeds, one twice as wide and neither with exchanges of atoms, gave main values within 0.05 eV in 25. For a vacancy and an interstitial in SiC they differed by 0.6 and 0.7 eV (19 and 66%). In 6 cases the energy at some charge differed by over 0.1 eV, so the other charges and the levels are less sure. On 67 bindings in 14 semiconductors, r²SCAN in VASP differed by 0.024 eV (2%) on average, and at most by 0.18 eV (43%), for Cu in InP. That leaves out five in which VASP ended in another spin state, and those in which it gave no value. In 58 tests of r²SCAN, PBEsol and RPBE on small cells, these settings gave forces within 0.5% of those at 600 eV with the default cores.", "doubts": ["A charged defect's binding here includes the electrostatic potential of a charged line, which depends on the distance to the other core, and in a real crystal on its screening."], "charge": {"at_the_core": 2, "in_the_perfect_crystal": 0}, "binding_energy_eV": {"r²SCAN": 0.58, "HSE06": 0.74, "dielectric-dependent r²SCAN hybrid": 0.5}, "agreement": "All find attraction. They span 0.24 eV, or 40% of their mean size.", "by_charge": {"+2": {"r²SCAN at the core": "4 In at 2.85–3.03 Å, 0.0 μB", "r²SCAN in the perfect crystal": "leaves holes in a band"}, "0": {"r²SCAN at the core": "4 In at 2.83–2.91 Å, 0.0 μB", "r²SCAN in the perfect crystal": "4 In at 2.80 Å, 0.0 μB", "binding_eV": {"r²SCAN": 0.54, "HSE06": 0.55}}, "−2": {"r²SCAN at the core": "leaves electrons in a band", "r²SCAN in the perfect crystal": "leaves electrons in a band"}}, "charge_levels": {"about": "Transitions between the charges that count, in eV above the perfect crystal's valence edge, so with no shallow, hydrogen-like ones. HSE06 has only the charges that r²SCAN makes stable, or nearly so, in or near its gap, at the core or in the crystal. The core's are given only within the window in which the clean core stays neutral, as judged by the clean array's bands and by opening or forming a bond to trap two carriers, with like trials of one.", "r²SCAN": {"crystal's_gap": 1.03, "in_the_perfect_crystal": "none found", "window": [0.53, 0.89], "at_the_core": {"+2/0": 0.67}, "binding_eV_with_the_Fermi_level_at_the_window's_ends": [0.82, 0.54]}, "HSE06": {"crystal's_gap": 1.36, "in_the_perfect_crystal": "none found", "window": [0.81, 1.2], "at_the_core": {"+2/0": 0.95}, "binding_eV_with_the_Fermi_level_at_the_window's_ends": [0.83, 0.55]}}, "by_place": {"about": "r²SCAN's binding at each unlike place that it relaxed, with the charge 0 there and in the perfect crystal. It leaves out 2 where the defect didn't hold that charge or the other dislocation changed, which may be lower.", "columns": ["x from the core's middle (Å)", "y", "the clean site's volume (% over the crystal's)", "nearest atoms", "binding (eV)"], "rows": [[-1.2, 3.5, 6.7, "4 In at 2.83–2.91 Å", 0.54], [1.0, 0.2, 1.0, "1 P + 3 In at 2.64–3.30 Å", 0.48], [2.6, 3.4, 5.6, "4 In at 2.83–2.87 Å", 0.45], [-0.9, 0.0, -9.4, "1 P + 3 In at 2.60–2.85 Å", 0.02], [11.0, 10.5, -0.1, "4 In at 2.80–2.81 Å", 0.0, "between the dislocations"], [1.2, -0.3, 1.0, "2 P + 2 In at 2.58–2.97 Å", -0.3]]}, "structures_in_r²SCAN": {"about": "Of the main states. Atoms are given in Å from the guest, with z along the line, and at the core y normal to {111}. The crystal's nearest neighbours are 2.56 Å apart. A Löwdin charge depends on its basis, and suits only a comparison of the two places.", "clean_core": {"period_ang": 4.18, "in_8.35_ang_of_line": {"rings_of_3_4_5_or_7_atoms": {"5": 2, "7": 6}, "atoms_without_their_four_usual_neighbours": {"P bonded to 2 In and 1 P": 2, "P bonded to 3 In and 1 P": 2}}, "shortest_and_longest_bonds_ang": {"In–P": [2.49, 2.72], "P–P": [2.21, 2.21]}, "least_and_greatest_bond_angle_deg": [83, 136]}, "at_the_core": {"ang_from_the_core's_middle": 3.9, "side": "level with its middle", "clean_site's_Voronoi_volume_percent_over_the_crystal's": 0.0, "clean_site's_neighbours": {"In": 4}, "electron's_potential_energy_at_the_clean_site_over_the_far_atoms'_eV": 0.1, "nearest_atoms": "4 In at 2.85–3.03 Å", "ang_off_its_site": 0.56, "host_atoms_that_moved_over_0.3_bonds": 2, "Lowdin_charge_e": -0.08, "moment_added_to_the_cell_muB": 0.0, "charge_correction_eV": 0.2, "atoms": ["Bi 0.00 0.00 0.00", "In -1.72 1.03 -2.03", "In -1.52 0.99 2.24", "In -1.17 -2.65 -0.17", "In 2.84 1.01 0.24", "In 2.20 -2.62 1.89", "P 3.12 -0.23 2.42", "P -0.18 -3.45 1.99", "P -0.68 0.06 -4.12", "P -0.12 -3.48 -2.32", "P -1.12 3.54 -1.94", "P -1.06 3.53 2.26", "P -0.48 0.03 4.35", "In 2.31 -2.79 -2.53", "P 2.78 3.54 0.21", "In 1.70 0.99 -4.09", "P -4.01 0.06 2.16", "P -4.14 0.07 -1.99"]}, "in_the_perfect_crystal": {"nearest_atoms": "4 In at 2.80 Å", "ang_off_its_site": 0.01, "host_atoms_that_moved_over_0.3_bonds": 0, "Lowdin_charge_e": -0.04, "moment_added_to_the_cell_muB": 0.0, "relaxation_volume_from_the_cell's_pressure_ang3": 20.3, "atoms": ["Bi 0.00 0.00 0.00", "In -1.33 0.94 2.28", "In -1.33 0.94 -2.28", "In 2.64 0.94 0.00", "In -0.01 -2.80 0.00", "P 0.00 0.00 4.24", "P 0.00 0.00 -4.24", "P 3.68 0.00 2.12", "P 1.22 -3.47 2.12", "P 3.68 0.00 -2.13", "P 1.22 -3.47 -2.13", "P 2.45 3.48 0.00", "P -2.46 -3.47 0.00", "P -1.23 3.48 2.12", "P -1.23 3.48 -2.12", "P -3.69 0.00 2.12", "P -3.69 0.00 -2.12"]}}, "run_times": ["r²SCAN relaxation of the host alone in the dipole's cell, with a search for lower electronic states, in our DFT code (576 atoms): 53 s on one H200.", "a search of a defect's sites and shapes, with the learned potential PET-MAD, 2 runs (576 atoms): 111 to 228 s each on 16 vCPUs (AMD EPYC, Intel Xeon).", "r²SCAN relaxation of the defect in the dipole's cell, with a search for lower electronic states, in our DFT code, 20 runs (576 atoms): 49 to 415 s each on one H100.", "relaxations with a learned potential, and not DFT, 6 runs (576 atoms): 2 to 12 s each on one shared H100.", "r²SCAN relaxation of the host after the guest has left, in the dipole's cell, with a search for lower electronic states, in our DFT code, 2 runs (576 atoms): 72 to 82 s each on one H100.", "HSE06 single point of the defect in the dipole's cell, with a search for lower electronic states, in our DFT code, 2 runs (576 atoms): 125 to 126 s each on one H100.", "HSE06 single point of the host alone in the dipole's cell, with a search for lower electronic states, in our DFT code (576 atoms): 116 s on one H100.", "r²SCAN relaxation of carriers that the clean core traps, in the dipole's cell, with a search for lower electronic states, in our DFT code (576 atoms): 379 s on one H200.", "HSE06 single point of carriers that the clean core traps, in the dipole's cell, with a search for lower electronic states, in our DFT code (576 atoms): 240 s on one H200.", "r²SCAN relaxation of carriers that the clean core traps, in the dipole's cell, with a search for lower electronic states, in our DFT code, 7 runs (576 atoms): 55 to 415 s each on one H100.", "HSE06 single point of carriers that the clean core traps, in the dipole's cell, with a search for lower electronic states, in our DFT code, 2 runs (576 atoms): 127 to 142 s each on one H100.", "dielectric-dependent r²SCAN hybrid single point of the defect in the dipole's cell, with a search for lower electronic states, in our DFT code (576 atoms): 163 s on one H100.", "dielectric-dependent r²SCAN hybrid single point of the host alone in the dipole's cell, with a search for lower electronic states, in our DFT code (576 atoms): 153 s on one H100.", "r²SCAN relaxation of the host alone in the perfect supercell, with a search for lower electronic states, in our DFT code (576 atoms): 46 s on one H100.", "r²SCAN relaxation of the defect in the perfect supercell, with a search for lower electronic states, in our DFT code, 3 runs (576 atoms): 51 to 72 s each on one H100.", "HSE06 single point of the defect in the perfect supercell, with a search for lower electronic states, in our DFT code (576 atoms): 121 s on one H100.", "HSE06 single point of the host alone in the perfect supercell, with a search for lower electronic states, in our DFT code (576 atoms): 111 s on one H200.", "dielectric-dependent r²SCAN hybrid single point of the defect in the perfect supercell, with a search for lower electronic states, in our DFT code (576 atoms): 164 s on one H100.", "dielectric-dependent r²SCAN hybrid single point of the host alone in the perfect supercell, with a search for lower electronic states, in our DFT code (576 atoms): 148 s on one H200."]}